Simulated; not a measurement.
{"formula": "PdPtAu4", "space_group": "Amm2", "property": "electric field gradients and quadrupole couplings", "method": {"name": "r²SCAN", "program": "our DFT code", "known_error": "These runs use's own PAW data, which differ from the ground state's."}, "notes": ["The gradients are for atoms at rest. Vzz is the tensor's principal value of largest size. A coupling is the size of eQVzz/h, for the isotope's tabulated quadrupole moment Q (Stone, IAEA, INDC(NDS)-0833, 2021). A site's number counts its element's sites in the structure's order.", "Spin–orbit coupling is left out, which can move the gradients at and beside Pt and Au. In our tests it moved some heavy elements' by next to nothing, and Bi's in Bi₂Se₃ by over half.", "We haven't compared a gradient at Pt with measurement, so the known error doesn't cover it."], "caution": "Some of these results are doubtful; see the notes after them.", "structure": {"cell": {"a": 4.807, "b": 2.854, "c": 14.608}, "sites": [["Pd", "2a", 0, 0, 0], ["Pt", "2b", 0.5, 0, 0.2206], ["Au", "2a", 0, 0, 0.3346], ["Au", "2a", 0, 0, 0.6663], ["Au", "2b", 0.5, 0, 0.5548], ["Au", "2b", 0.5, 0, 0.8874]], "relaxed_in": "r²SCAN", "starting_structure": "a calculated one from the Alexandria database"}, "values": {"sites": {"Pd": {"Vzz_1e21_V_per_m2": 0.54, "asymmetry": 0.01, "isotope": "105Pd", "quadrupole_coupling_size_MHz": 8.57, "highest_NQR_line_MHz": 2.57}, "Pt": {"Vzz_1e21_V_per_m2": -1.81, "asymmetry": 0.74}, "Au1": {"Vzz_1e21_V_per_m2": -1.72, "asymmetry": 0.62, "Vzz_axis": "along c", "isotope": "197Au", "quadrupole_coupling_size_MHz": 22.7, "highest_NQR_line_MHz": 12.1}, "Au2": {"Vzz_1e21_V_per_m2": -2.18, "asymmetry": 0.52, "Vzz_axis": "along a", "isotope": "197Au", "quadrupole_coupling_size_MHz": 28.9, "highest_NQR_line_MHz": 15.1}, "Au3": {"Vzz_1e21_V_per_m2": -3.53, "asymmetry": 0.89, "Vzz_axis": "along c", "isotope": "197Au", "quadrupole_coupling_size_MHz": 46.7, "highest_NQR_line_MHz": 26.2}, "Au4": {"Vzz_1e21_V_per_m2": -3.88, "asymmetry": 0.88, "Vzz_axis": "along c", "isotope": "197Au", "quadrupole_coupling_size_MHz": 51.3, "highest_NQR_line_MHz": 28.8}}}, "ground_state": {"method": "r²SCAN", "program": "our DFT code", "energy_above_hull_meV_per_atom": 52, "magnetic_order": "none"}, "notes_on_the_results": {"notes": ["At Au1, a coarser mesh of k-points changes the gradient by 13%.", "At Au2, a coarser mesh of k-points changes the gradient by 10%.", "At Au3, a coarser mesh of k-points changes the gradient by 6%.", "At Au4, a coarser mesh of k-points changes the gradient by 5%.", "By Löwdin's projections in our DFT code, Au2's d orbitals hold 9.74 electrons, and dxy + dx²−y² − (dxz + dyz)/2 − dz² is 0.00, with z along the axis of Vzz; Au3's d orbitals hold 9.73 electrons, and dxy + dx²−y² − (dxz + dyz)/2 − dz² is +0.02, with z along the axis of Vzz; Au4's d orbitals hold 9.74 electrons, and dxy + dx²−y² − (dxz + dyz)/2 − dz² is +0.03, with z along the axis of Vzz. These counts move charge from anions to cations, so they compare only between sites with like neighbours, and to about 0.03 electron. A positive imbalance makes Vzz more positive, but uneven p orbitals, which aren't counted, often outweigh it.", "The gradient at Pd and Pt is what is left of large parts that cancel. In our repeats of gradients over 0.3 × 10²¹ V/m² that passed our other checks, our DFT code's and VASP's sizes differed by over a quarter at 3 of 36 sites of Pd.", "The gradient at Au1, Au2, Au3 and Au4 is less sure than the known error says. Those of linear gold(I) were 11 to 38% too small, and those of square-planar gold(III) up to 1.9 mm/s off, most of all where the measured one is near zero.", "At Pd and Pt, a coarser mesh of k-points may change the gradient by up to a quarter, or by 0.04 × 10²¹ V/m² where it is small.", "Where the asymmetry is near 1, Vzz's sign and axis say little."]}, "run_times": {"this_property": ["Our DFT code, r²SCAN single point with electric field gradients (6 atoms, 3,840 k-points): 3.6 min on 4 vCPUs (Intel Xeon).", "Our DFT code, r²SCAN single point with electric field gradients on a coarser k-mesh as a check (6 atoms, 2,112 k-points): 2.4 min on 4 vCPUs (Intel Xeon).", "Our DFT code, r²SCAN single point (6 atoms, 972 k-points): 39 s on 4 vCPUs (AMD EPYC).", "Together these used 27 vCPU-minutes."]}}